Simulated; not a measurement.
{"formula": "MoF4", "space_group": "P4_2/mnm", "property": "magnetic ground state among collinear orders", "method": {"name": "r²SCAN+U+rVV10 (U = 2.7 eV on Mo)", "program": "dft", "known_error": "On oxides and halides with a U in our tests, it told rightly whether a magnet has a net moment or is an antiferromagnet in 158 of 184, missed measured ordered moments by 0.3 μB on average, and gave an order to 10 of 11 that really have none. Its competing phases and elements may have used any of our builds. Put on one zero, their energies agreed within 0.13 meV per atom in nine of ten, but about one magnetic run in fifty ended in another state."}, "notes": ["The moments are spins alone, and a site's is that within a sphere whose radius is about 0.4 of its atom's shortest bond. That holds only a third to three quarters of a 4d or 5d ion's spin.", "A label such as F3 counts that element's sites, in the structure's order."], "caution": "Some of these results are doubtful; see the notes after them.", "values": {"magnetic_order": "antiferromagnetic", "kind_of_order_is_decided_in_this_method": true, "net_moment_μB_per_formula_unit": 0.0, "site_moments_μB": {"Mo": [0.98, -0.98], "F3": [0.03, -0.03]}, "list_of_orders": [{"order": "the ground state's order (spins opposed in all of the Mo–Mo pairs at 3.40 Å, all at 4.08 Å and all at 6.15 Å)", "energy_meV_per_magnetic_atom": -31}, {"order": "spins opposed in all of the Mo–Mo pairs at 3.40 Å, all at 4.08 Å and half at 6.15 Å", "energy_meV_per_magnetic_atom": -31}, {"order": "spins opposed in all of the Mo–Mo pairs at 3.40 Å, all at 4.08 Å and none at 6.15 Å", "energy_meV_per_magnetic_atom": -31}, {"order": "spins opposed in none of the Mo–Mo pairs at 3.40 Å, all at 4.08 Å and all at 6.15 Å", "energy_meV_per_magnetic_atom": -26}, {"order": "parallel spins", "energy_meV_per_magnetic_atom": 0}]}, "structure": {"cell": {"a": 8.07, "c": 4.067}, "sites": [["Mo", "4f", 0.149, 0.149, 0], ["F", "4g", 0.1051, 0.8949, 0], ["F", "4g", 0.3597, 0.6403, 0], ["F", "8i", 0.1253, 0.3753, 0]], "relaxed_in": "r²SCAN+U+rVV10 (U = 2.7 eV on Mo)", "starting_structure": "a guess, made by putting other elements into another crystal's structure, and relaxing or resizing it with learned potentials"}, "ground_state": {"method": "r²SCAN+U+rVV10", "program": "dft", "energy_above_hull_meV_per_atom": 32}, "notes_on_the_results": {"notes": ["By their coarse meshes of k-points, the list's energies can be several meV off.", "Another structure of this formula, one built by analogy with a form of CrF₄, in space group C2/c, lies 18 meV per atom below the crystal.", "Spins are opposed in all of the Mo–Mo pairs at 3.40 Å and in all at 4.07 Å. The pairs that F bridges at over 140° are Mo–F–Mo at 4.07 Å (174°), all opposed.", "This is the lowest state found from 13 collinear starts. The list's distances and energies, per Mo, are from rougher runs with fewer k-points, on the structure relaxed from parallel spins. With the two compared states relaxed and with the full k-points, this state lies 33 meV per Mo below parallel spins. The list leaves out further states, from −26 up.", "The electrons with a U may settle in several states, and this is the lowest that a search found in this cell.", "A U works against bonds between atoms of Mo or W, and favours moments in their place. In our tests the U stretched the Mo–Mo pairs of four halides 0.6 to 0.7 Å beyond their measured lengths, which r²SCAN alone missed by 0.2 to 0.3. It stretched two other crystals' by 0.2, and left several as they were. In this crystal, atoms of Mo or W have moments, and their polyhedra share edges or faces. Not all such neighbours really bond. But if these do, their moments, their couplings and the gap may be false, and a form with shorter bonds may be more stable.", "The gap in r²SCAN+U+rVV10 may be too narrow, but a U on Mo or W can also open a gap in a crystal that is really a metal."]}}